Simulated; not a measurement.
{"material": "amorphous Ti₆₇Si₃₃ oxide", "family": "optical oxide films and glasses", "design": {"base": "Ti", "second": "Si", "second_percent": 33, "third": null, "third_percent": 0, "fourth": null, "fourth_percent": 0}, "nominal_atomic_percent": {"O": 66.67, "Si": 11.0, "Ti": 22.33}, "method": "One cell of this glass, which learned potentials quenched from the melt and DFT then relaxed. One cell's values scatter about the glass's. Springs kept the hot anions from pairing. So fast a quench leaves more disorder than a real glass has, and the composition may really crystallise or unmix. VASP then calculated the cells in r²SCAN+rVV10 at one k-point, without spin. A cell counts as relaxed if no force is over 0.15 eV/Å. A learned potential proposes how the ions follow a strain or a field, and directions in which it slides are pinned. That can leave one cell's modulus a fifth too high. The moduli are Voigt's averages, an upper bound. Neighbours are counted within 1.32 times the cation's usual distance to its three nearest anions, and their means are over the cations. The mean bond length averages each kind of bond's median. The formation energy is from the elements' crystals and molecules, whose runs had their own cutoff and k-meshes, with no correction. The electrons' responses are plain r²SCAN's. The spectrum is of independent electrons on a finer mesh, with the empty bands raised by HSE06's shift. Tauc's line is fitted where α is 30,000 to 200,000 per cm, and no gap is given where it ends well below the cells' lowest transitions. The index is at 633 nm, from ε∞ in a finite field, with that spectrum's dispersion.", "check_against_measurements": {"summary": "Against measurements on dense films and bulk glasses of oxides and oxynitrides, this method's mean error, and its root-mean-square error in a change, were: density 1% low and 5% (45 cases); Young's modulus 18% low and 21% (29 cases); index 1% high and 3% (34 cases); dielectric constant κ 3% low and 37% (76 cases); Tauc gap 13% low and 23% (31 cases, and 1 with no value). Over amorphous materials of all sorts, they were 1% high and 2% for 50 bond lengths, and 1% high and 13% for 53 coordination numbers. No formation energy or thermal conductivity was compared.", "properties": {"density": {"bar": "met", "least_change_taken_as_resolved": "12%"}, "Young's modulus": {"bar": "missed, with an error in a change of 21% (23% among films), against a bar of 11% and 64% for predicting no change", "least_change_taken_as_resolved": "26%"}, "refractive index": {"bar": "missed, with an error in a change of 4.1% among films, against a bar of 3.5% and 19% for predicting no change", "least_change_taken_as_resolved": "7%"}, "dielectric constant κ": {"bar": "missed, with an error in a change of 37% (45% among films), against a bar of 15% and 90% for predicting no change", "least_change_taken_as_resolved": "57%"}, "Tauc gap": {"bar": "missed, with an error in a change of 23%, against a bar of 9% and 39% for predicting no change", "least_change_taken_as_resolved": "26%"}, "mean bond length": {"bar": "missed, with an error in a change of 2.7% among films, against a bar of 2% and 22% for predicting no change", "least_change_taken_as_resolved": "4%"}, "mean coordination number": {"bar": "missed, with an error in a change of 13% (15% among films), against a bar of 10% and 69% for predicting no change", "least_change_taken_as_resolved": "17%"}}}, "atoms_in_the_cell": {"O": 68, "Si": 11, "Ti": 23}, "density_g_per_cm3": 3.257, "youngs_modulus_gpa": 93.281, "mean_coordination": 4.882, "mean_bond_length_angstrom": 1.835, "formation_energy_ev_per_atom": -3.186, "static_dielectric_constant": 13.325, "refractive_index": 2.037, "tauc_gap_ev": 4.396, "bulk_modulus_gpa": 75.495, "shear_modulus_gpa": 36.042, "electronic_dielectric_constant": 3.962, "hse06_gap_between_levels_at_gamma_ev": 4.41, "failures": [], "structure_from_the_learned_potential": {"cubic_cell_side_angstrom": 10.829, "positions_angstrom": {"O": [[9.691, 1.786, 4.882], [7.642, 6.076, 5.924], [3.777, 9.439, 5.072], [4.051, 4.968, 1.738], [5.176, 8.138, 7.038], [0.054, 3.617, 3.425], [4.216, 8.672, 1.272], [2.911, 6.699, 0.115], [7.667, 1.366, 6.906], [1.395, 0.559, 8.847], [4.586, 4.132, 10.222], [9.853, 10.163, 0.328], [10.26, 6.11, 7.383], [5.819, 9.725, 3.298], [0.812, 0.499, 1.861], [9.767, 4.393, 5.669], [8.39, 3.763, 7.912], [3.948, 2.381, 1.294], [7.939, 0.151, 2.121], [9.59, 8.875, 8.851], [10.488, 4.235, 9.477], [10.65, 2.334, 7.466], [5.007, 0.415, 9.187], [7.937, 8.397, 2.699], [1.481, 0.207, 4.961], [5.279, 3.9, 3.753], [2.926, 7.086, 5.712], [7.936, 10.313, 4.645], [3.402, 8.99, 9.034], [10.156, 10.541, 6.844], [6.321, 3.52, 1.156], [1.98, 5.768, 3.412], [9.215, 8.222, 6.261], [7.14, 7.173, 8.634], [3.35, 0.093, 2.715], [6.662, 3.586, 5.942], [6.472, 9.231, 10.155], [4.371, 7.157, 3.169], [7.242, 5.676, 2.817], [1.139, 9.158, 10.521], [9.119, 5.046, 1.092], [5.301, 5.337, 7.966], [8.193, 3.593, 3.772], [5.352, 6.006, 5.306], [3.49, 4.149, 5.532], [0.515, 6.91, 5.226], [0.38, 6.93, 9.787], [6.017, 2.845, 8.386], [1.37, 4.608, 7.017], [2.684, 6.93, 8.055], [5.898, 6.78, 0.165], [1.125, 3.929, 0.979], [10.62, 9.231, 3.675], [9.562, 6.521, 3.723], [7.46, 0.815, 10.265], [8.928, 2.6, 1.349], [2.058, 8.62, 3.034], [0.896, 8.491, 7.326], [8.388, 7.555, 0.145], [2.807, 0.399, 0.084], [10.454, 1.702, 10.589], [2.192, 2.076, 6.393], [5.33, 0.257, 0.895], [3.173, 10.56, 7.146], [3.481, 3.416, 8.103], [10.489, 7.457, 1.63], [2.763, 2.902, 3.478], [4.518, 1.624, 4.996]], "Si": [[7.193, 2.879, 7.288], [9.669, 3.36, 4.44], [3.853, 0.777, 1.3], [6.964, 7.694, 10.163], [10.16, 8.94, 7.357], [6.087, 10.785, 10.318], [4.086, 3.045, 4.396], [4.735, 3.746, 0.94], [2.586, 3.589, 6.798], [7.415, 9.857, 3.162], [4.885, 3.953, 8.683]], "Ti": [[6.245, 6.614, 7.146], [8.783, 0.833, 0.66], [4.164, 9.083, 2.996], [7.842, 4.023, 1.941], [6.66, 4.846, 4.618], [4.373, 6.804, 1.17], [0.723, 0.22, 0.051], [0.84, 0.989, 7.162], [1.204, 6.591, 6.89], [8.785, 0.535, 5.78], [3.486, 8.519, 7.0], [1.219, 10.281, 3.279], [8.64, 6.859, 2.1], [10.139, 4.173, 7.709], [3.671, 6.084, 4.47], [10.33, 3.608, 0.307], [2.056, 7.642, 9.736], [10.196, 8.255, 10.506], [3.279, 0.304, 5.383], [9.446, 6.495, 5.627], [1.647, 4.123, 2.717], [3.27, 10.752, 9.07], [0.462, 7.568, 3.322]]}}, "structure_relaxed_by_dft": {"cubic_cell_side_angstrom": 10.84, "positions_angstrom": {"O": [[9.698, 1.79, 4.894], [7.641, 6.099, 5.899], [3.747, 9.444, 5.051], [4.061, 4.988, 1.76], [5.173, 8.137, 7.031], [0.044, 3.632, 3.419], [4.216, 8.686, 1.266], [2.925, 6.696, 0.12], [7.675, 1.381, 6.917], [1.386, 0.52, 8.839], [4.592, 4.161, 10.238], [9.866, 10.173, 0.316], [10.27, 6.118, 7.395], [5.83, 9.729, 3.295], [0.804, 0.475, 1.875], [9.776, 4.399, 5.677], [8.397, 3.786, 7.931], [3.932, 2.398, 1.289], [7.954, 0.134, 2.12], [9.621, 8.883, 8.858], [10.506, 4.245, 9.496], [10.643, 2.342, 7.481], [5.006, 0.398, 9.206], [7.959, 8.398, 2.716], [1.486, 0.209, 4.972], [5.277, 3.909, 3.758], [2.924, 7.091, 5.718], [7.949, 10.319, 4.657], [3.397, 8.984, 9.04], [10.166, 10.55, 6.841], [6.317, 3.52, 1.163], [1.977, 5.782, 3.411], [9.232, 8.215, 6.268], [7.142, 7.189, 8.642], [3.351, 0.094, 2.707], [6.679, 3.61, 5.952], [6.485, 9.242, 10.189], [4.363, 7.186, 3.178], [7.248, 5.679, 2.813], [1.151, 9.154, 10.541], [9.123, 5.051, 1.085], [5.311, 5.352, 7.96], [8.205, 3.606, 3.768], [5.349, 6.017, 5.294], [3.487, 4.153, 5.542], [0.516, 6.904, 5.232], [0.391, 6.93, 9.798], [6.018, 2.859, 8.399], [1.358, 4.603, 7.023], [2.681, 6.928, 8.059], [5.915, 6.79, 0.179], [1.134, 3.957, 0.979], [10.633, 9.214, 3.703], [9.589, 6.499, 3.713], [7.473, 0.821, 10.279], [8.946, 2.601, 1.351], [2.051, 8.621, 3.011], [0.908, 8.498, 7.315], [8.407, 7.561, 0.145], [2.802, 0.399, 0.079], [10.5, 1.71, 10.61], [2.194, 2.07, 6.42], [5.333, 0.271, 0.902], [3.208, 10.55, 7.154], [3.482, 3.44, 8.118], [10.504, 7.46, 1.63], [2.755, 2.918, 3.483], [4.509, 1.632, 5.004]], "Si": [[7.201, 2.897, 7.302], [9.675, 3.365, 4.445], [3.849, 0.79, 1.296], [6.979, 7.705, 10.18], [10.179, 8.951, 7.356], [6.094, 10.797, 10.34], [4.08, 3.054, 4.4], [4.731, 3.763, 0.947], [2.586, 3.592, 6.812], [7.432, 9.857, 3.173], [4.889, 3.974, 8.696]], "Ti": [[6.268, 6.627, 7.147], [8.791, 0.83, 0.667], [4.165, 9.108, 2.998], [7.849, 4.023, 1.932], [6.667, 4.854, 4.611], [4.384, 6.825, 1.178], [0.725, 0.216, 0.062], [0.822, 1.001, 7.172], [1.214, 6.588, 6.898], [8.787, 0.541, 5.796], [3.484, 8.52, 7.0], [1.21, 10.269, 3.3], [8.659, 6.856, 2.102], [10.147, 4.194, 7.721], [3.675, 6.096, 4.47], [10.35, 3.615, 0.309], [2.064, 7.645, 9.755], [10.218, 8.263, 10.515], [3.283, 0.302, 5.402], [9.465, 6.494, 5.627], [1.64, 4.135, 2.718], [3.271, 10.747, 9.071], [0.482, 7.551, 3.322]]}}, "run_times": ["melt and quench on the learned potential PET-MAD-S 1.6 (with VASP's single points, to correct its pressure), 6 runs (99 to 102 atoms): 4,310 to 8,334 s each on 4 vCPUs (AMD EPYC, Intel Xeon).", "r²SCAN+rVV10 relaxation in VASP, 6 runs (99 to 102 atoms): 550 to 2,459 s each on 16 vCPUs (AMD EPYC, Intel Xeon).", "r²SCAN response to a field in VASP, 4 runs (99 to 102 atoms): 1,164 to 1,496 s each on 16 vCPUs (AMD EPYC, Intel Xeon).", "r²SCAN+rVV10 force constants in VASP, 4 runs (99 to 102 atoms): 617 to 1,481 s each on 16 vCPUs (AMD EPYC, Intel Xeon).", "r²SCAN+rVV10 elastic constants in VASP, 6 runs (99 to 102 atoms): 1,098 to 2,110 s each on 16 vCPUs (AMD EPYC, Intel Xeon).", "HSE06 levels in VASP, 4 runs (99 to 102 atoms): 168 to 267 s each on 16 vCPUs (AMD EPYC, Intel Xeon).", "r²SCAN optical spectrum in VASP, 4 runs (99 to 102 atoms): 563 to 985 s each on 16 vCPUs (AMD EPYC, Intel Xeon)."]}